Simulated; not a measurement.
{"formula": "K2BaBr6", "space_group": "P-1", "property": "relaxed structure and formation energy", "method": {"name": "r²SCAN+rVV10", "program": "dft"}, "notes": ["A learned potential took the relaxation's first steps, and DFT finished it. No distortion of lower symmetry was looked for, except any that an order of spins or orbitals brings, so the crystal may be unstable against one.", "The hull is built from a list of measured and predicted phases of these elements, in the same method. Most of those were relaxed by a learned potential and then loosely by DFT, which in a few left the potential's cell as it was.", "A label such as Br1 counts that element's sites, in the structure's order.", "The formation energy is relative to bcc K, bcc Ba and solid Br₂.", "Our list of phases has no other structure of this formula, so none was compared.", "The gap of a halide in r²SCAN+rVV10 is typically 25 to 35% too narrow, by our tests."], "values": {"formation_energy_eV_per_atom": -1.711, "energy_above_hull_meV_per_atom": 41, "cohesive_energy_eV_per_atom": 3.15, "band_gap_eV": 2.36, "gap_is_direct": false, "least_direct_gap_eV": 2.43, "density_g_per_cm3": 3.8, "volume_Å3_per_atom": 33.78, "magnetic_order": "none", "dimensions_of_bonding": 3, "is_polar": false, "nearest_neighbours_Å": {"Br–Br": 2.46, "Ba–Br": 3.19, "K–Br": 3.21}, "neighbours": {"K": "9 Br at 3.21 to 3.70 Å", "Ba": "8 Br (6 at 3.19 to 3.32 and 2 at 3.97 Å) [distorted BaBr₈ hexagonal bipyramid]", "Br1": "1 Br at 2.92 Å, 1 Ba at 3.19 Å and 3 K (1 at 3.21, 1 at 3.31 and 1 at 3.41 Å)", "Br2": "2 Br at 2.46 and 2.92 Å (179° apart), 3 K (1 at 3.44, 1 at 3.56 and 1 at 3.70 Å) and 1 Ba at 3.97 Å", "Br3": "2 Ba at 3.20 and 3.32 Å and 3 K (1 at 3.36, 1 at 3.46 and 1 at 3.47 Å)"}, "lowest_mixture_of_other_formulas": [{"formula": "KBr3", "space_group": "Pnma", "share_of_atoms": 0.444, "formation_energy_eV_per_atom": -1.036, "structure_is_by_analogy": true}, {"formula": "BaBr2", "space_group": "Pnma", "share_of_atoms": 0.333, "formation_energy_eV_per_atom": -2.556, "structure_is_from": "the Materials Project"}, {"formula": "KBr", "space_group": "Fm-3m", "share_of_atoms": 0.222, "formation_energy_eV_per_atom": -1.979, "structure_is_from": "the Materials Project"}], "energy_above_that_mixture_meV_per_atom": 41}, "structure": {"cell": {"a": 4.681, "b": 7.977, "c": 8.991, "alpha": 69, "beta": 82.82, "gamma": 76.11}, "sites": [["K", "2i", 0.23, 0.6152, 0.7102], ["Ba", "1a", 0, 0, 0], ["Br", "2i", 0.1631, 0.6634, 0.3223], ["Br", "2i", 0.3036, 0.1009, 0.5511], ["Br", "2i", 0.3601, 0.2557, 0.0701]], "relaxed_in": "r²SCAN+rVV10", "before_relaxation": {"source": "a calculated one from the Alexandria database", "space_group": "P-1", "cell": {"a": 4.814, "b": 8.21, "c": 9.455, "alpha": 69.31, "beta": 83.92, "gamma": 74.35}, "sites": [["K", "2i", 0.2289, 0.604, 0.713], ["Ba", "1a", 0, 0, 0], ["Br", "2i", 0.1456, 0.6711, 0.3192], ["Br", "2i", 0.3078, 0.0995, 0.5506], ["Br", "2i", 0.3608, 0.2486, 0.066]]}}, "notes_on_the_results": {"notes": ["Through its 8 Br, Ba shares edges with 2 Ba. That count leaves out K.", "The relaxed crystal is itself among the listed phases, one from Alexandria.", "No moments survive from a start with parallel spins.", "The band gap is indirect, from a point near k = (0.5, 0.57, 0.21) to the zone-boundary point k = (0, 0.5, 0). The least direct gap lies at a point near k = (−0.03, 0.37, 0.21). Here k is in the reciprocal axes of the conventional cell."], "on_the_method": {"known_error": "On compounds with a large volume per atom in our tests, it missed measured formation enthalpies by 0.06 eV per atom and volumes by 1.7% on average. Its competing phases and elements may have used any of our builds. Put on one zero, their energies agreed within 0.13 meV per atom in nine of ten, but about one magnetic run in fifty ended in another state."}}, "run_times": {"relaxation_and_ground_state": ["The learned potential PET-MAD, first guess at the structure, which DFT may not use (9 atoms): 12 s on 4 vCPUs (AMD EPYC).", "r²SCAN+rVV10 single point (9 atoms, 36 k-points, spin-polarised): 11 s on 4 vCPUs (AMD EPYC 9R45).", "r²SCAN+rVV10 single point (9 atoms, 140 k-points): 8 s on 16 vCPUs (Intel Xeon).", "r²SCAN+rVV10 relaxation (9 atoms, 36 k-points, 11 steps): 19 s on 4 vCPUs (AMD EPYC 9R45).", "r²SCAN+rVV10 single point with band energies, 2 runs (9 atoms, 36 k-points): 12 s (bands at 148 k-points) and 26 s (bands at 60 k-points) on 4 vCPUs.", "Together these used 7.5 vCPU-minutes."]}}